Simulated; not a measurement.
{"formula": "NbPtSi", "space_group": "Pnma", "property": "electric field gradients and quadrupole couplings", "method": {"name": "r²SCAN", "program": "dft", "known_error": "In our tests on 74 crystals, 83 quadrupole couplings of various elements lay typically 10% from the measured ones, and within 25% four times in five, though small ones can be far off."}, "notes": ["The gradients are for atoms at rest. Vzz is the tensor's principal value of largest size. A coupling is the size of eQVzz/h, for the isotope's tabulated quadrupole moment Q (Stone, IAEA, INDC(NDS)-0833, 2021).", "Spin–orbit coupling is left out, which can move the gradients at and beside Pt. In our tests it moved some heavy elements' by next to nothing, and Bi's in Bi₂Se₃ by over half."], "caution": "Some of these results are doubtful; see the notes after them.", "structure": {"cell": {"a": 6.465, "b": 3.819, "c": 7.383}, "sites": [["Nb", "4c", 0.0267, 0.25, 0.1639], ["Pt", "4c", 0.1514, 0.25, 0.5656], ["Si", "4c", 0.27, 0.25, 0.8737]], "relaxed_in": "r²SCAN", "starting_structure": "a measured one from the Crystallography Open Database"}, "values": {"sites": {"Nb": {"Vzz_1e21_V_per_m2": -2.56, "asymmetry": 0.89, "Vzz_axis": "at 41° to its shortest bond (to Si)", "isotope": "93Nb", "quadrupole_coupling_size_MHz": 19.8, "highest_NQR_line_MHz": 3.08}, "Pt": {"Vzz_1e21_V_per_m2": null}, "Si": {"Vzz_1e21_V_per_m2": 0.86, "asymmetry": 0.09}}}, "ground_state": {"method": "r²SCAN", "program": "dft", "energy_above_hull_meV_per_atom": 0, "magnetic_order": "none"}, "notes_on_the_results": {"notes": ["In 10²¹ V/m², Vzz comes out as −4.56 (asymmetry 0.35) at Pt. That isn't given as a value, since it's what is left of large parts that cancel, on which our codes have disagreed.", "By Löwdin's projections, Nb's d orbitals hold 4.39 electrons, and dxy + dx²−y² − (dxz + dyz)/2 − dz² is +0.03, with z along the axis of Vzz. These counts move charge from anions to cations, so they compare only between sites with like neighbours, and to about 0.03 electron. A positive imbalance makes Vzz more positive, but uneven p orbitals, which aren't counted, often outweigh it.", "At Si, a coarser mesh of k-points may change the gradient by up to a quarter, or by 0.04 × 10²¹ V/m² where it is small.", "Where the asymmetry is near 1, Vzz's sign and axis say little."]}, "run_times": {"this_property": ["r²SCAN single point with electric field gradients, 2 runs (12 atoms): 6 s (500 k-points) and 7 s (1,008 k-points) on 16 vCPUs (AMD EPYC).", "r²SCAN single point (12 atoms, 500 k-points): 6 s on 16 vCPUs (AMD EPYC).", "Together these used 5.1 vCPU-minutes."]}}